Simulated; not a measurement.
{"material": "amorphous Hf₆₁Ti₁₉Si₁₂Ta₈ oxide", "family": "amorphous high-κ oxides", "design": {"base": "Hf", "second": "Ta", "second_percent": 8, "third": "Si", "third_percent": 12, "fourth": "Ti", "fourth_percent": 19, "nitrogen": 0}, "nominal_atomic_percent": {"Hf": 20.07, "O": 67.11, "Si": 3.95, "Ta": 2.63, "Ti": 6.25}, "method": "One cell of this glass, which learned potentials quenched from the melt and DFT then relaxed. One cell's values scatter about the glass's. Springs kept the hot anions from pairing. So fast a quench leaves more disorder than a real glass has, and the composition may really crystallise or unmix. VASP then calculated the cells in r²SCAN+rVV10 at one k-point, without spin. A cell counts as relaxed if no force is over 0.15 eV/Å. A learned potential proposes how the ions follow a strain or a field, and directions in which it slides are pinned. That can leave one cell's modulus a fifth too high. The moduli are Voigt's averages, an upper bound. Neighbours are counted within 1.32 times the cation's usual distance to its three nearest anions, and their means are over the cations. The mean bond length averages each kind of bond's median. The formation energy is from the elements' crystals and molecules, whose runs had their own cutoff and k-meshes, with no correction. The electrons' responses are plain r²SCAN's. The spectrum is of independent electrons on a finer mesh, with the empty bands raised by HSE06's shift. Tauc's line is fitted where α is 30,000 to 200,000 per cm, and no gap is given where it ends well below the cells' lowest transitions. The index is at 633 nm, from ε∞ in a finite field, with that spectrum's dispersion.", "check_against_measurements": {"summary": "Against measurements on dense films and bulk glasses of oxides and oxynitrides, this method's mean error, and its root-mean-square error in a change, were: density 1% low and 5% (45 cases); Young's modulus 18% low and 21% (29 cases); index 1% high and 3% (34 cases); dielectric constant κ 3% low and 37% (76 cases); Tauc gap 13% low and 23% (31 cases, and 1 with no value). Over amorphous materials of all sorts, they were 1% high and 2% for 50 bond lengths, and 1% high and 13% for 53 coordination numbers. No formation energy or thermal conductivity was compared.", "properties": {"density": {"bar": "met", "least_change_taken_as_resolved": "12%"}, "Young's modulus": {"bar": "missed, with an error in a change of 21% (23% among films), against a bar of 11% and 64% for predicting no change", "least_change_taken_as_resolved": "26%"}, "refractive index": {"bar": "missed, with an error in a change of 4.1% among films, against a bar of 3.5% and 19% for predicting no change", "least_change_taken_as_resolved": "7%"}, "dielectric constant κ": {"bar": "missed, with an error in a change of 37% (45% among films), against a bar of 15% and 90% for predicting no change", "least_change_taken_as_resolved": "57%"}, "Tauc gap": {"bar": "missed, with an error in a change of 23%, against a bar of 9% and 39% for predicting no change", "least_change_taken_as_resolved": "26%"}, "mean bond length": {"bar": "missed, with an error in a change of 2.7% among films, against a bar of 2% and 22% for predicting no change", "least_change_taken_as_resolved": "4%"}, "mean coordination number": {"bar": "missed, with an error in a change of 13% (15% among films), against a bar of 10% and 69% for predicting no change", "least_change_taken_as_resolved": "17%"}}}, "atoms_in_the_cell": {"Hf": 19, "O": 66, "Si": 3, "Ta": 4, "Ti": 6}, "density_g_per_cm3": 7.633, "youngs_modulus_gpa": 136.631, "mean_coordination": 5.875, "mean_bond_length_angstrom": 2.035, "formation_energy_ev_per_atom": -3.475, "bulk_modulus_gpa": 111.601, "shear_modulus_gpa": 52.715, "failures": [], "structure_from_the_learned_potential": {"cubic_cell_side_angstrom": 10.656, "positions_angstrom": {"Hf": [[0.575, 7.186, 7.471], [2.861, 9.029, 10.313], [5.957, 4.286, 3.076], [8.618, 8.848, 9.014], [0.668, 3.902, 8.265], [0.27, 0.837, 7.092], [3.849, 1.544, 5.175], [9.543, 8.967, 5.299], [5.5, 7.458, 8.123], [5.712, 9.43, 4.788], [3.173, 4.584, 6.004], [9.048, 4.024, 5.851], [0.312, 6.963, 0.294], [2.816, 9.625, 7.146], [6.239, 2.854, 7.558], [9.212, 1.517, 9.807], [1.297, 9.687, 2.566], [6.087, 1.234, 1.972], [7.918, 1.113, 4.59]], "O": [[7.782, 2.353, 0.666], [1.521, 7.801, 9.22], [2.626, 3.308, 7.989], [10.015, 9.442, 2.95], [9.796, 0.369, 5.471], [2.597, 3.051, 4.92], [9.833, 5.324, 7.252], [5.62, 5.905, 1.715], [0.958, 4.853, 10.1], [0.326, 7.389, 5.324], [5.361, 7.494, 3.88], [1.493, 5.937, 1.609], [2.437, 5.886, 4.627], [5.482, 9.792, 2.798], [3.177, 2.058, 10.542], [1.639, 3.222, 1.687], [5.447, 3.274, 1.393], [9.843, 6.693, 9.205], [7.433, 4.627, 7.292], [4.977, 6.362, 9.682], [7.692, 9.789, 5.083], [1.634, 5.442, 7.235], [2.157, 8.544, 3.871], [4.857, 1.198, 8.298], [9.619, 6.596, 1.76], [10.003, 4.957, 4.319], [9.551, 0.003, 8.429], [7.62, 4.942, 10.52], [6.631, 9.334, 8.585], [7.816, 0.322, 2.559], [3.897, 10.044, 5.514], [1.386, 1.105, 2.952], [0.818, 9.499, 6.864], [7.788, 2.464, 6.097], [10.156, 0.976, 1.003], [5.579, 3.759, 9.188], [8.504, 7.55, 4.256], [7.335, 8.346, 1.556], [7.991, 10.477, 10.459], [9.472, 2.365, 3.741], [5.383, 0.425, 0.272], [9.281, 3.594, 9.146], [2.683, 10.523, 1.198], [9.317, 8.236, 7.177], [2.54, 7.735, 6.424], [7.404, 6.995, 8.776], [7.298, 5.262, 4.625], [10.529, 2.872, 6.571], [4.746, 2.983, 6.264], [6.093, 7.945, 6.218], [7.855, 4.62, 2.314], [0.532, 1.906, 8.929], [4.82, 5.878, 6.84], [9.874, 3.716, 1.18], [1.416, 8.473, 1.018], [2.37, 0.999, 6.726], [5.868, 0.812, 5.074], [2.413, 10.571, 9.032], [4.742, 4.93, 4.482], [6.751, 2.51, 3.484], [4.159, 1.555, 2.973], [4.046, 8.749, 8.552], [4.348, 8.292, 0.767], [3.386, 4.615, 0.355], [9.648, 8.686, 0.118], [7.391, 1.588, 8.701]], "Si": [[8.271, 3.864, 0.921], [1.853, 4.628, 0.804], [1.929, 7.341, 4.934]], "Ta": [[8.877, 6.017, 3.335], [5.188, 4.841, 0.043], [8.438, 5.366, 8.75], [10.582, 2.263, 2.283]], "Ti": [[8.63, 9.586, 1.498], [5.562, 8.01, 2.012], [2.883, 1.612, 1.642], [3.066, 1.704, 8.787], [5.802, 6.288, 5.277], [6.227, 0.293, 9.374]]}}, "structure_relaxed_by_dft": {"cubic_cell_side_angstrom": 10.644, "positions_angstrom": {"Hf": [[0.571, 7.189, 7.459], [2.858, 9.032, 10.295], [5.946, 4.281, 3.075], [8.609, 8.835, 9.005], [0.661, 3.906, 8.256], [0.264, 0.831, 7.093], [3.844, 1.542, 5.161], [9.531, 8.957, 5.291], [5.493, 7.457, 8.127], [5.699, 9.417, 4.786], [3.173, 4.572, 6.005], [9.05, 4.016, 5.826], [0.321, 6.956, 0.287], [2.811, 9.612, 7.13], [6.243, 2.84, 7.538], [9.209, 1.513, 9.813], [1.307, 9.678, 2.554], [6.098, 1.229, 1.965], [7.904, 1.109, 4.592]], "O": [[7.762, 2.334, 0.67], [1.525, 7.797, 9.202], [2.613, 3.314, 7.971], [10.019, 9.419, 2.959], [9.778, 0.368, 5.469], [2.592, 3.044, 4.905], [9.814, 5.315, 7.235], [5.62, 5.9, 1.717], [0.955, 4.85, 10.092], [0.332, 7.391, 5.309], [5.351, 7.488, 3.879], [1.5, 5.941, 1.618], [2.438, 5.868, 4.618], [5.486, 9.787, 2.792], [3.166, 2.063, 10.513], [1.636, 3.217, 1.683], [5.44, 3.267, 1.389], [9.834, 6.683, 9.19], [7.42, 4.621, 7.283], [4.953, 6.352, 9.668], [7.676, 9.777, 5.087], [1.623, 5.439, 7.217], [2.176, 8.534, 3.852], [4.861, 1.189, 8.275], [9.601, 6.565, 1.732], [10.002, 4.964, 4.301], [9.534, 0.002, 8.428], [7.583, 4.924, 10.506], [6.631, 9.325, 8.569], [7.822, 0.312, 2.567], [3.882, 10.04, 5.495], [1.396, 1.102, 2.957], [0.808, 9.484, 6.854], [7.776, 2.468, 6.093], [10.141, 0.96, 1.025], [5.573, 3.744, 9.169], [8.481, 7.544, 4.257], [7.336, 8.333, 1.573], [7.978, 10.458, 10.455], [9.456, 2.385, 3.766], [5.36, 0.452, 0.265], [9.269, 3.595, 9.153], [2.67, 10.521, 1.179], [9.299, 8.216, 7.17], [2.546, 7.729, 6.406], [7.391, 6.994, 8.782], [7.288, 5.254, 4.609], [10.508, 2.863, 6.579], [4.73, 2.984, 6.263], [6.066, 7.94, 6.215], [7.846, 4.592, 2.315], [0.523, 1.906, 8.927], [4.815, 5.876, 6.851], [9.863, 3.686, 1.167], [1.424, 8.462, 1.014], [2.358, 1.003, 6.728], [5.861, 0.813, 5.082], [2.402, 10.57, 9.017], [4.741, 4.928, 4.502], [6.732, 2.498, 3.484], [4.164, 1.552, 2.964], [4.041, 8.755, 8.542], [4.365, 8.306, 0.753], [3.381, 4.604, 0.351], [9.649, 8.679, 0.119], [7.39, 1.591, 8.703]], "Si": [[8.258, 3.851, 0.916], [1.852, 4.628, 0.81], [1.935, 7.328, 4.913]], "Ta": [[8.855, 6.012, 3.322], [5.19, 4.828, 0.04], [8.426, 5.362, 8.739], [10.576, 2.263, 2.304]], "Ti": [[8.636, 9.573, 1.507], [5.56, 7.998, 2.015], [2.897, 1.619, 1.628], [3.071, 1.706, 8.756], [5.792, 6.281, 5.285], [6.225, 0.294, 9.366]]}}, "run_times": ["melt and quench on the learned potential PET-MAD-S 1.6 (with VASP's single points, to correct its pressure), 6 runs (97 to 104 atoms): 6,436 to 11,162 s each on 4 vCPUs (AMD EPYC).", "r²SCAN+rVV10 relaxation in VASP, 6 runs (97 to 104 atoms): 261 to 1,583 s each on 16 vCPUs (AMD EPYC, Intel Xeon).", "r²SCAN response to a field in VASP, 4 runs (97 to 104 atoms): 1,526 to 2,731 s each on 16 vCPUs (AMD EPYC).", "r²SCAN+rVV10 force constants in VASP, 4 runs (97 to 104 atoms): 687 to 2,316 s each on 16 vCPUs (AMD EPYC).", "r²SCAN+rVV10 elastic constants in VASP, 6 runs (97 to 104 atoms): 883 to 2,524 s each on 16 vCPUs (AMD EPYC, Intel Xeon).", "HSE06 levels in VASP, 4 runs (97 to 104 atoms): 162 to 345 s each on 16 vCPUs (AMD EPYC, Intel Xeon).", "r²SCAN optical spectrum in VASP, 4 runs (97 to 104 atoms): 506 to 895 s each on 16 vCPUs (AMD EPYC, Intel Xeon)."]}